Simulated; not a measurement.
{"formula": "Sc12Co5Bi", "space_group": "Immm", "property": "electric field gradients and quadrupole couplings", "method": {"name": "r²SCAN", "program": "dft", "known_error": "In our tests on 74 crystals, none a known magnet or with a U, 83 quadrupole couplings lay typically 10% from the measured ones, but small ones can be far off, and in four salts with nearly degenerate d orbitals Fe's Mössbauer splittings were mostly 1.6 to 3 times too large."}, "notes": ["The gradients are for atoms at rest. Vzz is the tensor's principal value of largest size. A coupling is the size of eQVzz/h, for the isotope's tabulated quadrupole moment Q (Stone, IAEA, INDC(NDS)-0833, 2021, and for Bi arXiv:2503.19488). A site's number counts its element's sites in the structure's order. The gradients are calculated with harder PAW data than usual, which can change the gradients at elements other than Bi by about a tenth.", "Spin–orbit coupling is left out, which can move the gradients at and beside Bi. In our tests it moved some heavy elements' by next to nothing, and Bi's in Bi₂Se₃ by over half.", "The remaining notes are on the crystal's structure and ground state.", "r²SCAN can give a metal moments that are too large, or that the real one lacks, and can choose the wrong order."], "caution": "Some of these results are doubtful; see the notes after them.", "values": {"sites": {"Sc1": {"Vzz_1e21_V_per_m2": -1.41, "asymmetry": 0.63, "isotope": "45Sc", "quadrupole_coupling_size_MHz": 7.52, "highest_NQR_line_MHz": 1.54}, "Sc2": {"Vzz_1e21_V_per_m2": -2.4, "asymmetry": 0.45, "isotope": "45Sc", "quadrupole_coupling_size_MHz": 12.7, "highest_NQR_line_MHz": 2.67}, "Sc3": {"Vzz_1e21_V_per_m2": -4.08, "asymmetry": 0.12, "isotope": "45Sc", "quadrupole_coupling_size_MHz": 21.7, "highest_NQR_line_MHz": 4.64}, "Co1": {"Vzz_1e21_V_per_m2": -3.18, "asymmetry": 0.67, "isotope": "59Co", "quadrupole_coupling_size_MHz": 32.3, "highest_NQR_line_MHz": 6.6}, "Co2": {"Vzz_1e21_V_per_m2": -4.0, "asymmetry": 1.0, "isotope": "59Co", "quadrupole_coupling_size_MHz": 40.6, "highest_NQR_line_MHz": 7.77}, "Co3": {"Vzz_1e21_V_per_m2": 6.52, "asymmetry": 0.91, "isotope": "59Co", "quadrupole_coupling_size_MHz": 66.2, "highest_NQR_line_MHz": 12.9}, "Bi": {"Vzz_1e21_V_per_m2": -9.47, "asymmetry": 0.83, "Vzz_axis": "along c", "isotope": "209Bi", "quadrupole_coupling_size_MHz": 96.6, "highest_NQR_line_MHz": 15.2}}}, "structure": {"cell": {"a": 8.789, "b": 8.761, "c": 9.205}, "sites": [["Sc", "8l", 0, 0.305, 0.3112], ["Sc", "8m", 0.202, 0, 0.2171], ["Sc", "8n", 0.1823, 0.2776, 0], ["Co", "2a", 0, 0, 0], ["Co", "4e", 0.3689, 0, 0], ["Co", "4j", 0.5, 0, 0.384], ["Bi", "2c", 0.5, 0.5, 0]], "relaxed_in": "r²SCAN", "starting_structure": "a calculated one from the Open Quantum Materials Database"}, "ground_state": {"method": "r²SCAN", "program": "dft", "energy_above_hull_meV_per_atom": 0, "magnetic_order": "antiferromagnetic", "kind_of_order_is_decided_in_this_method": false}, "notes_on_the_results": {"notes": ["By Löwdin's projections, Bi's p orbital along the axis of Vzz holds 1.39 electrons, and the two across it 1.38 each on average. These counts move charge from anions to cations, so they compare only between sites with like neighbours, and to about 0.03 electron. In our tests an imbalance of under 0.2 electron followed the gradient poorly.", "At Sc1, Sc2, Sc3, Co1, Co2 and Co3, a coarser mesh of k-points may change the gradient by up to a quarter, or by 0.04 × 10²¹ V/m² where it is small.", "The gradients are those of the magnetic state, whose order, uneven filling of the orbitals or slight distortion can give a site a gradient or an asymmetry that the structure's symmetry forbids. Where it makes a site's atoms differ, the largest is given. Vzz runs from −1.41 to −1.36 at Sc1. An NQR line leaves out the hyperfine field of that order, which would split it.", "Where the asymmetry is near 1, Vzz's sign and axis say little.", "The remaining notes are on the crystal's structure and ground state.", "The magnetic order is undecided, since the lowest states are too close to rank with confidence."]}, "run_times": {"this_property": ["r²SCAN single point with electric field gradients, 2 runs (36 atoms, spin-polarised, 800 eV cutoff): 14 min (96 k-points) and 29 min (144 k-points) on 16 vCPUs (AMD EPYC).", "r²SCAN single point (36 atoms, 128 k-points, spin-polarised): 9.4 min on 16 vCPUs (AMD EPYC).", "Together these used 14 vCPU-hours."]}}